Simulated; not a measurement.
{"material": "amorphous Ga₂O₃", "defect": "Ta in place of Ga", "method": "These results are calculated by density functional theory, in the hybrid HSE06 unless a key names another functional. The film is modelled by 6 periodic cells, with no surface, which were chosen from 8 for a low energy and a wide gap. First the learned potential PET-MAD-S 1.6 quenched them from the melt at about 50 K/ps, with springs to keep hot anions from pairing. r²SCAN then aged each by keeping whichever of over 100 local disturbances lowered it, and r²SCAN+rVV10 relaxed it to zero stress. Plain r²SCAN then relaxed its atoms once more. Each site is a random Ga atom of a cell. The film only relaxes about the defect, and isn't melted or annealed with it, so an impurity that was there during growth may be bonded otherwise. Our plane-wave PAW DFT code relaxed each charge at fixed volume and spin, first in r²SCAN (500 eV) from distorted starts and from the neighbouring charges' structures, and then in HSE06 (450 eV) from the best of those, at the k-point (¼, ¼, ¼), with Γ too for the band edges. Spin–orbit coupling and zero-point motion are left out. Charged cells have Kumagai and Oba's correction, and vertical levels that of Gake et al., both in our own code, with the film's dielectric constants from perturbation theory in r²SCAN, at Γ in one to three of its cells. A carrier that is trapped away from the defect gets a point charge of its own, even in a neutral cell. Where such a neutral has one pair and no spin, the defect's point charge is shifted by the dipole of the ions' moves. With a distant carrier the correction is rough, and can be off by more than the error stated below.", "known_error": "In our tests, mostly on vacancies, H and main-group guests in oxides and nitrides, a site's thermodynamic level in HSE06 moved by 0.05 eV in VASP at the same structures (root mean square), by 0.2 in a cell four times as large, and by 0.2 with 60% more starts, which moved a mean of six sites by 0.1. Most hardly moved, and a few by 1 eV or more. Those starts moved HSE06's vertical levels by 0.4 eV, and formation energies in both HSE06 and r²SCAN by 0.2, apart from two sites in Si₃N₄. Where we compared them, HSE06's gaps of such cells lay from about 1.5 eV under measured ones (SiO₂ and AlN) to about 1 over (Nb₂O₅), so whether a level near an edge is in a real film's gap isn't settled.", "check_against_measurements": "In HSE06, eleven vertical levels in amorphous oxides were 0.9 eV from measured absorption, photoemission and detrapping energies (root mean square), which misses our bar of 0.6, though an absorption also has the attraction that these leave out. The error in a change was 1.2 eV, against 2.1 for predicting none. HSE06's thermodynamic levels in two silicate glasses failed against redox potentials in melts: under 80% of pairs were in order, and changes were worse than predicting none. A melt compensates each charge and these cells don't, and the errors follow the defect's charge, by about 1 eV for each unit.", "definitions": "A level is the Fermi level at which two relaxed charges are equal in energy, whatever barrier lies between them. A vertical level keeps the atoms of its first charge, and has no attraction between electron and hole. Each method's edges are its own highest filled and lowest empty levels of the same cell with nothing added. They can be tail states, and they and the film's own traps can lie on the miscoordinated atoms that a fast quench leaves. U is the level at which a charge gains an electron less that at which it loses one. It is given only at sites where every carrier is on or beside the defect, and the spin on the Ta changes in both steps with no bond between anions made or broken, so its mean needn't be the difference of the mean levels. A carrier counts as spread if under about half of it lies in a sphere of 15 atoms' volume. So small a cell can't hold a shallow, hydrogen-like state. A state with no unpaired electron is spin-restricted. Each method has its own state of each charge, which is the lowest that it found before any correction, except that one with a spread carrier has to be 0.7 eV lower to count, and one with a carrier trapped elsewhere 0.5 eV. Charges that weren't tried can be lower, as the film itself can trap further carriers. A bond is any contact within 0.45 Å of the covalent radii's sum that no third atom bridges at over 80°. But two cations, or two anions, that have two N or O neighbours in common count as bonded only if they share a filled orbital near the gap. Formation energies have the Fermi level at the method's own valence edge, and exchange atoms with bcc Ta and α-Ga. They leave out what the glass itself gained, where undoing the defect shows a gain. If the Ta held all the change, its formal valence would be the charge plus 3. An atom's spin or share is that in its Voronoi cell. Where a state lists contacts between the film's cations, two that have an N or O neighbour in common appear only if they share a filled orbital near the gap. A real bond can be missing from that list.", "charges_tried": ["+2", "+1", "0", "−1"], "site": "5 of 6", "place_angstrom": [1.63, 9.01, 3.83], "bonds_of_the_Ga_that_was_there_in_r2scan": "O at 1.86, O at 1.92, O at 1.92, O at 1.98, O at 2.18 Å", "the_host_cells_atoms_by_number_of_bonds_in_r2scan": {"Ga": {"4": 17, "5": 22, "6": 3}, "O": {"2": 1, "3": 54, "4": 8}}, "structure_before_relaxing_made_from_the_r2scan_host": {"lattice_angstrom": [[10.882, 0.037, -0.084], [0.038, 10.499, -0.013], [-0.081, -0.012, 10.532]], "positions_angstrom": {"Ga1": [6.39, 2.27, 8.42], "Ga2": [7.03, 3.82, 4.78], "Ga3": [2.25, 4.35, 4.91], "Ga4": [0.13, 8.71, 8.74], "Ga5": [3.5, 2.39, 10.21], "Ga6": [4.71, 9.32, 2.86], "Ga7": [4.74, 5.57, 3.38], "Ga8": [6.81, 8.85, 5.44], "Ga9": [7.49, 9.39, 2.06], "Ga10": [9.65, 9.71, 4.56], "Ga11": [5.75, 0.45, 0.28], "Ga12": [3.3, 2.16, 6.96], "Ga13": [8.71, 1.4, 6.09], "Ga14": [9.72, 4.22, 1.78], "Ga15": [6.18, 3.78, 1.15], "Ga16": [8.01, 6.52, 3.33], "Ga17": [10.08, 4.19, 5.67], "Ga18": [5.25, 7.58, 8.38], "Ga19": [0.63, 6.13, 3.08], "Ga20": [3.73, 9.44, 6.24], "Ga21": [4.33, 2.37, 3.46], "Ga22": [3.18, 7.29, 1.44], "Ga23": [5.77, 1.2, 5.47], "Ga24": [9.52, 2.74, 8.77], "Ga25": [3.07, 5.84, 9.56], "Ga26": [6.02, 7.25, 0.77], "Ga27": [4.87, 4.76, 6.8], "Ga28": [2.9, 10.19, 8.76], "Ga29": [0.58, 1.2, -0.06], "Ga30": [8.49, 0.08, 9.2], "Ga31": [8.65, 1.69, 1.49], "Ga32": [2.4, 0.4, 1.94], "Ga33": [0.32, 1.85, 3.88], "Ga34": [8.45, 7.88, 9.49], "Ga35": [7.88, 5.08, 9.71], "Ga36": [0.38, 5.89, -0.16], "Ga37": [10.35, 8.97, 1.28], "Ga38": [7.83, 6.4, 6.58], "Ga39": [0.29, 7.05, 6.09], "Ga40": [1.24, 3.59, 8.26], "Ga41": [2.48, 4.13, 1.76], "O42": [3.3, 8.77, 4.62], "O43": [4.2, 0.75, 2.54], "O44": [6.68, 0.57, 9.2], "O45": [1.09, 10.23, 9.18], "O46": [3.31, 4.25, 0.1], "O47": [1.93, 6.86, 0.17], "O48": [5.47, 10.03, 6.07], "O49": [6.59, 7.87, 9.62], "O50": [7.78, 3.4, 8.97], "O51": [6.71, 4.86, 6.34], "O52": [6.95, 1.89, 6.66], "O53": [4.81, 3.92, 2.36], "O54": [4.06, 1.87, 5.28], "O55": [8.02, 7.46, 4.92], "O56": [10.19, 2.4, 2.28], "O57": [9.59, 5.05, 0.06], "O58": [0.23, 2.86, 9.76], "O59": [0.67, 10.34, 1.18], "O60": [6.36, 7.61, 6.83], "O61": [7.96, 3.42, 1.56], "O62": [9.43, 1.32, -0.16], "O63": [10.18, 0.94, 4.99], "O64": [4.86, 3.08, 7.71], "O65": [0.5, 3.53, 4.64], "O66": [2.97, 9.03, 2.12], "O67": [3.84, 8.72, 7.99], "O68": [7.64, 7.46, 1.82], "O69": [0.21, 8.63, 5.06], "O70": [11.5, 7.93, 2.47], "O71": [10.33, 7.66, 10.18], "O72": [4.34, 5.92, 8.11], "O73": [3.88, 0.43, 10.1], "O74": [8.68, 3.15, 5.12], "O75": [9.2, 9.07, 8.25], "O76": [1.01, 7.71, 7.57], "O77": [4.12, 4.98, 5.07], "O78": [0.69, 4.83, 1.65], "O79": [2.37, 3.75, 6.66], "O80": [9.24, 1.18, 7.84], "O81": [6.21, 2.33, 4.04], "O82": [9.22, -0.9, 2.78], "O83": [6.7, 5.23, 3.6], "O84": [2.81, 5.82, 2.65], "O85": [6.5, 5.37, 0.25], "O86": [10.45, 3.56, 7.34], "O87": [1.27, 6.02, 4.84], "O88": [5.7, 9.27, 1.15], "O89": [4.94, 7.18, 2.47], "O90": [2.6, 3.2, 3.38], "O91": [2.5, 2.25, 8.68], "O92": [1.51, 0.41, 3.61], "O93": [8.66, 9.34, 0.27], "O94": [6.35, 9.35, 3.68], "O95": [9.68, 5.94, 6.08], "O96": [2.8, 0.35, 7.02], "O97": [7.14, 0.73, 1.64], "O98": [4.34, 7.11, -0.1], "O99": [8.36, 6.29, 8.43], "O100": [9.62, 5.59, 3.08], "O101": [5.41, 2.44, 10.53], "O102": [2.17, 1.97, 0.94], "O103": [1.34, 5.28, 8.9], "O104": [8.18, 10.11, 5.59], "Ta105": [1.63, 9.01, 3.83]}}, "gap_in_hse06_ev": 3.75, "gap_in_r2scan_ev": 2.52, "levels": [{"charges": "+2/+1", "above_valence_edge_in_hse06_ev": 3.63, "below_conduction_edge_in_hse06_ev": 0.12, "above_valence_edge_in_r2scan_ev": 2.84}, {"charges": "+1/0", "above_valence_edge_in_hse06_ev": 3.97, "below_conduction_edge_in_hse06_ev": -0.22, "above_valence_edge_in_r2scan_ev": 2.98, "notes_on_hse06": ["Here it lies above the conduction edge, so charge 0 is at best metastable.", "Here a carrier lies mainly on the film's atoms beyond the defect's first neighbours at charge 0, in a trap that the film has anyway or that the defect made."]}, {"charges": "0/−1", "above_valence_edge_in_hse06_ev": null, "below_conduction_edge_in_hse06_ev": null, "notes_on_hse06": ["Here there is no value, as a carrier is spread over the cell at charge −1."]}], "vertical_levels": [{"from_charge": "+1", "to_charge": "+2", "above_valence_edge_in_hse06_ev": 2.32, "below_conduction_edge_in_hse06_ev": 1.43}], "states_in_hse06": [{"charge": "+2", "unpaired_electrons": 0, "lowest_of_the_charges_tried_at_fermi_levels": "below 3.63 eV", "formation_energy_in_r2scan_ev": -5.78, "correction_included_in_hse06_ev": 0.93, "bonds_of_the_added_Ta": "O at 1.83, O at 1.83, O at 1.96, O at 2.01, O at 2.10 Å", "unpaired_electrons_tried_in_either_method": [0], "starts": {"HSE06": 1, "r²SCAN": 7}, "largest_force_ev_per_angstrom": 0.019, "relaxed_positions_of_atoms_that_moved_over_0.15_angstrom": {"Ga5": [3.49, 2.54, 10.25], "Ga6": [4.91, 9.33, 2.71], "Ga9": [7.59, 9.35, 1.93], "Ga20": [3.72, 9.42, 6.39], "Ga32": [2.7, 0.31, 1.52], "O42": [2.91, 8.59, 4.98], "O48": [5.35, 9.93, 5.77], "O59": [0.85, 10.3, 1.22], "O66": [3.05, 8.97, 2.29], "O67": [3.89, 8.79, 8.12], "O73": [3.7, 0.3, 10.37], "O94": [6.49, 9.3, 3.57]}}, {"charge": "+1", "unpaired_electrons": 1, "carriers": "on or beside the defect", "lowest_of_the_charges_tried_at_fermi_levels": "above 3.63 eV", "formation_energy_in_r2scan_ev": -2.95, "correction_included_in_hse06_ev": 0.31, "bonds_of_the_added_Ta": "O at 1.84, O at 2.02, O at 2.02, O at 2.02, O at 2.19 Å", "atoms_with_most_spin": [{"atom": "Ta105", "spin": 0.71}], "unpaired_electrons_tried_in_either_method": [1], "starts": {"HSE06": 1, "r²SCAN": 8}, "largest_force_ev_per_angstrom": 0.021, "relaxed_positions_of_atoms_that_moved_over_0.15_angstrom": {"Ga6": [4.85, 9.45, 2.67], "Ga20": [3.71, 9.43, 6.4], "O42": [2.93, 8.55, 5.05], "O48": [5.35, 9.97, 5.84], "O66": [3.03, 9.04, 2.26], "O67": [3.88, 8.78, 8.13], "O69": [-0.02, 8.52, 5.06]}}, {"charge": "0", "unpaired_electrons": 0, "carriers": "some trapped elsewhere in the film", "formation_energy_in_r2scan_ev": 0.03, "correction_included_in_hse06_ev": 0.12, "bonds_of_the_added_Ta": "O at 1.80, O at 1.88, O at 2.03, O at 2.05, O at 2.08, O at 2.30 Å", "shortest_new_or_shortened_unbridged_contacts_between_the_films_cations": ["Ga28–Ga32 at 2.36 Å"], "trapped_pairs": [{"what": "a pair of electrons", "mainly_on": [{"atom": "Ga32", "share": 0.28, "from_the_added_atom_angstrom": 3.2, "bonds": "O at 1.91, O at 1.93, O at 2.07, Ga at 2.37 Å"}, {"atom": "O45", "share": 0.18, "from_the_added_atom_angstrom": 5.0, "bonds": "Ga at 1.83, Ga at 1.89, Ga at 2.20 Å"}, {"atom": "Ga28", "share": 0.15, "from_the_added_atom_angstrom": 5.4, "bonds": "O at 1.86, O at 1.92, O at 1.96, O at 2.20, Ga at 2.37 Å"}]}], "other_minima": [{"uncorrected_energy_over_this_in_hse06_ev": 0.38, "unpaired_electrons": 2, "carriers": "some away from the defect"}, {"uncorrected_energy_over_this_in_hse06_ev": 0.6, "unpaired_electrons": 0, "carriers": "some spread over the cell"}], "unpaired_electrons_tried_in_either_method": [0, 2], "starts": {"HSE06": 4, "r²SCAN": 12}, "largest_force_ev_per_angstrom": 0.011, "relaxed_positions_of_atoms_that_moved_over_0.15_angstrom": {"Ga4": [0.03, 8.95, 8.6], "Ga6": [4.72, 9.58, 2.59], "Ga7": [4.99, 5.32, 3.46], "Ga8": [6.71, 8.84, 5.29], "Ga10": [9.48, 9.74, 4.49], "Ga18": [5.31, 7.56, 8.19], "Ga20": [3.58, 9.5, 6.25], "Ga22": [3.33, 6.86, 1.68], "Ga23": [5.68, 1.21, 5.63], "Ga24": [9.56, 2.87, 8.63], "Ga25": [3.26, 5.7, 9.58], "Ga28": [2.95, 9.97, 8.94], "Ga29": [0.64, 1.34, 0.0], "Ga32": [2.13, -1.59, 0.35], "Ga37": [10.17, 8.84, 1.2], "Ga39": [0.28, 7.17, 6.0], "Ga40": [1.26, 3.77, 8.3], "Ga41": [2.3, 3.83, 1.74], "O42": [2.84, 8.83, 4.73], "O43": [4.42, 0.84, 2.32], "O45": [0.82, 10.49, 9.21], "O47": [1.83, 7.04, 0.54], "O48": [5.31, 9.96, 5.85], "O53": [4.92, 3.79, 2.41], "O54": [3.94, 1.76, 5.32], "O57": [9.55, 5.25, 0.09], "O58": [0.12, 3.02, 9.78], "O59": [0.83, 9.84, 1.36], "O62": [9.6, 1.14, 0.02], "O66": [3.06, 8.73, 2.2], "O67": [3.88, 8.62, 7.87], "O69": [0.12, 8.72, 4.9], "O70": [11.25, 7.78, 2.5], "O71": [10.35, 7.75, 10.03], "O73": [4.08, 0.62, 9.84], "O74": [8.74, 3.16, 5.28], "O75": [9.08, 9.18, 8.18], "O76": [0.93, 7.93, 7.47], "O81": [6.18, 2.3, 4.21], "O83": [6.87, 5.12, 3.65], "O84": [2.65, 5.58, 2.81], "O86": [10.51, 3.79, 7.34], "O88": [5.69, 9.21, 1.0], "O89": [5.04, 6.82, 2.44], "O91": [2.45, 2.44, 8.72], "O92": [1.35, 0.5, 3.7], "O94": [6.24, 9.18, 3.52], "O96": [2.76, 0.32, 7.24], "O98": [4.25, 6.99, 0.01], "O101": [5.47, 2.54, 10.42], "O103": [1.48, 5.45, 9.04], "O104": [8.04, 10.14, 5.52], "Ta105": [1.49, 9.21, 3.48]}}, {"charge": "−1", "unpaired_electrons": 1, "carriers": "some spread over the cell", "bonds_of_the_added_Ta": "O at 1.80, O at 1.88, O at 2.03, O at 2.05, O at 2.08, O at 2.31 Å", "shortest_new_or_shortened_unbridged_contacts_between_the_films_cations": ["Ga28–Ga32 at 2.36 Å"], "atoms_with_most_spin": [{"atom": "Ga38", "spin": 0.03, "from_the_added_atom_angstrom": 6.2, "bonds": "O at 1.90, O at 1.93, O at 1.93, O at 1.93, O at 2.05 Å"}], "other_minima": [{"uncorrected_energy_over_this_in_hse06_ev": 0.21, "unpaired_electrons": 1}, {"uncorrected_energy_over_this_in_hse06_ev": 0.62, "unpaired_electrons": 3}, {"uncorrected_energy_over_this_in_hse06_ev": 1.63, "unpaired_electrons": 3}], "unpaired_electrons_tried_in_either_method": [1, 3], "starts": {"HSE06": 5, "r²SCAN": 16}, "largest_force_ev_per_angstrom": 0.025, "relaxed_positions_of_atoms_that_moved_over_0.15_angstrom": {"Ga4": [0.02, 8.96, 8.6], "Ga6": [4.71, 9.58, 2.59], "Ga7": [4.98, 5.34, 3.46], "Ga8": [6.72, 8.85, 5.29], "Ga10": [9.49, 9.74, 4.5], "Ga18": [5.31, 7.56, 8.19], "Ga20": [3.58, 9.51, 6.24], "Ga22": [3.33, 6.86, 1.67], "Ga23": [5.68, 1.22, 5.63], "Ga24": [9.55, 2.87, 8.65], "Ga25": [3.27, 5.69, 9.57], "Ga28": [2.94, 9.97, 8.94], "Ga29": [0.63, 1.34, 0.02], "Ga32": [2.12, -1.58, 0.34], "Ga37": [10.17, 8.84, 1.2], "Ga39": [0.3, 7.18, 6.01], "Ga40": [1.25, 3.77, 8.3], "Ga41": [2.31, 3.84, 1.74], "O42": [2.86, 8.85, 4.71], "O43": [4.41, 0.84, 2.31], "O45": [0.81, 10.5, 9.21], "O47": [1.82, 7.05, 0.54], "O48": [5.32, 9.97, 5.87], "O53": [4.91, 3.79, 2.41], "O54": [3.94, 1.75, 5.32], "O55": [8.07, 7.55, 4.8], "O57": [9.55, 5.25, 0.09], "O58": [0.12, 3.02, 9.79], "O59": [0.83, 9.86, 1.36], "O60": [6.4, 7.6, 6.69], "O62": [9.59, 1.16, 0.02], "O66": [3.05, 8.74, 2.18], "O67": [3.88, 8.63, 7.86], "O69": [0.14, 8.74, 4.91], "O70": [11.25, 7.79, 2.51], "O71": [10.35, 7.75, 10.03], "O73": [4.07, 0.62, 9.83], "O74": [8.74, 3.15, 5.26], "O75": [9.08, 9.18, 8.18], "O76": [0.95, 7.96, 7.47], "O81": [6.18, 2.3, 4.2], "O83": [6.87, 5.14, 3.64], "O84": [2.66, 5.59, 2.8], "O86": [10.5, 3.79, 7.35], "O88": [5.68, 9.21, 1.01], "O89": [5.04, 6.84, 2.44], "O91": [2.44, 2.44, 8.72], "O92": [1.35, 0.51, 3.69], "O94": [6.24, 9.19, 3.52], "O96": [2.75, 0.32, 7.24], "O98": [4.24, 7.0, 0.0], "O103": [1.48, 5.45, 9.03], "O104": [8.04, 10.16, 5.52], "Ta105": [1.5, 9.22, 3.47]}}]}